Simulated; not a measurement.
{"formula": "BaAg4Br6", "space_group": "I-42m", "property": "band gap", "method": {"name": "HSE06, without phonons or spin–orbit coupling, but for the values that name the coupling", "program": "dft", "known_error": "In our tests on 80 compounds of Cu or Ag, HSE06 missed the measured gap by 0.35 eV on average, and was usually too narrow."}, "values": {"band_gap_eV": 3.06, "gap_type": "direct", "valence_top_at": "Γ", "conduction_bottom_at": "Γ", "least_direct_gap_eV": 3.06, "band_gap_with_spin_orbit_eV": 3.01}, "structure": {"cell": {"a": 5.557, "c": 21.428}, "sites": [["Ag", "8i", 0.181, 0.181, 0.3304], ["Ba", "2a", 0, 0, 0], ["Br", "4e", 0, 0, 0.2271], ["Br", "8h", 0, 0.5, 0.0868]], "relaxed_in": "r²SCAN+rVV10", "starting_structure": "a calculated one from the Alexandria database"}, "ground_state": {"method": "r²SCAN+rVV10", "program": "dft", "energy_above_hull_meV_per_atom": 60, "band_gap_eV": 2.19, "magnetic_order": "none"}, "notes_on_the_results": {"notes": ["The gap with spin–orbit coupling is HSE06's, less the 0.05 eV that the coupling takes from the gap in r²SCAN on this structure."]}, "run_times": {"this_property": ["HSE06 single point with band energies (11 atoms, 32 k-points, bands at 2 k-points): 27 s on 16 vCPUs (Intel Xeon).", "r²SCAN single point, 2 runs (11 atoms): 8 s (32 k-points) and 22 s (147 k-points) on 4 vCPUs.", "r²SCAN single point with band energies, 2 runs (11 atoms, 32 k-points): 7 s (bands at 3 k-points) and 15 s (bands at 49 k-points) on 4 vCPUs (AMD EPYC).", "r²SCAN+SOC single point with band energies (11 atoms, 32 k-points, with a search for the band edges over many further k-points): 27 s on 16 vCPUs (AMD EPYC).", "Together these used 18 vCPU-minutes.", "Of these, the runs added for a study of the band edges with spin–orbit coupling (methods run: r²SCAN, r²SCAN+SOC) used 11 vCPU-minutes.", "A calculation may also rest on runs that weren't added for it."]}}